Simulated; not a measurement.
{"material": "amorphous Ge₁₅As₉Se₆₉S₇", "family": "selector and phase-change alloys", "design": {"base": "Se", "second": "Ge", "second_percent": 15, "third": "As", "third_percent": 9, "fourth": "S", "fourth_percent": 7}, "nominal_atomic_percent": {"As": 9.0, "Ge": 15.0, "S": 7.0, "Se": 69.0}, "method": "One cell of this glass, which learned potentials quenched from the melt and DFT then relaxed. One cell's values scatter about the glass's. The melts were cooled under a load, which was chosen to bring six trial glasses near their measured densities. So fast a quench leaves more disorder than a real glass has, and the composition may really crystallise or unmix. VASP then calculated the cells in r²SCAN+rVV10 at one k-point, without spin. A cell counts as relaxed if no force is over 0.15 eV/Å. A learned potential proposes how the ions follow a strain or a field, and directions in which it slides are pinned. That can leave one cell's modulus a fifth too high. The moduli are Voigt's averages, an upper bound. Neighbours are counted within 0.4 Å of the sum of their covalent radii but not across four-membered rings, and their means are over the atoms. The mean bond length averages each kind of bond's median. The formation energy is from the elements' crystals and molecules, whose runs had their own cutoff and k-meshes, with no correction. The electrons' responses are plain r²SCAN's. The spectrum is of independent electrons on a finer mesh, with the empty bands raised by HSE06's shift. Tauc's line is fitted where α is 100,000 to 400,000 per cm. The index is at 1550 nm, from that spectrum alone. The index leaves out the defects' absorption, below the Tauc gap or under 0.25 eV in r²SCAN. A nearly gapless cell's index can be a fifth from the others'.", "check_against_measurements": {"summary": "Against measurements on chalcogenide films and glasses, this method's mean error, and its root-mean-square error in a change, were: density 3% low and 4% (32 cases, and 1 with no value); Young's modulus 14% low and 20% (32 cases); index 7% high and 11% (18 cases); dielectric constant κ 4% high and 24% (8 cases, and 2 with no value); Tauc gap 22% low and 29% (27 cases). Over amorphous materials of all sorts, they were 1% high and 2% for 50 bond lengths, and 1% high and 13% for 53 coordination numbers. Between like materials the Tauc gap did no better than predicting no change. There were too few cases to judge dielectric constant κ. No formation energy or thermal conductivity was compared.", "properties": {"density": {"bar": "met", "least_change_taken_as_resolved": "10%"}, "Young's modulus": {"bar": "missed, with an error in a change of 20%, against a bar of 13% and 44% for predicting no change", "least_change_taken_as_resolved": "22%"}, "refractive index": {"bar": "missed, with an error in a change of 11%, against a bar of 3.5% and 22% for predicting no change", "least_change_taken_as_resolved": "13%"}, "mean bond length": {"bar": "missed, with an error in a change of 2.7% among films, against a bar of 2% and 22% for predicting no change", "least_change_taken_as_resolved": "4%"}, "mean coordination number": {"bar": "missed, with an error in a change of 13% (15% among films), against a bar of 10% and 69% for predicting no change", "least_change_taken_as_resolved": "17%"}}, "failed": {"Tauc gap, between like materials": "an error in a change of 29%, against a bar of 9% and 24% for predicting no change"}}, "atoms_in_the_cell": {"As": 8, "Ge": 15, "S": 7, "Se": 68}, "density_g_per_cm3": 4.073, "youngs_modulus_gpa": 12.584, "mean_coordination": 2.388, "mean_bond_length_angstrom": 2.366, "formation_energy_ev_per_atom": -0.088, "static_dielectric_constant": 7.792, "refractive_index": 2.487, "tauc_gap_ev": 1.779, "bulk_modulus_gpa": 11.422, "shear_modulus_gpa": 4.78, "electronic_dielectric_constant": 6.153, "hse06_gap_between_levels_at_gamma_ev": 1.596, "failures": [], "structure_from_the_learned_potential": {"cubic_cell_side_angstrom": 14.358, "positions_angstrom": {"As": [[1.16, 6.773, 13.221], [2.503, 13.197, 2.906], [2.661, 3.497, 6.273], [9.933, 2.584, 6.761], [10.106, 13.553, 13.434], [12.904, 10.971, 7.277], [5.092, 12.614, 7.627], [9.927, 7.191, 10.126]], "Ge": [[8.882, 7.449, 6.06], [8.451, 7.788, 2.822], [0.005, 11.399, 4.137], [7.993, 5.024, 11.564], [1.375, 7.241, 7.912], [5.096, 7.616, 2.036], [7.033, 10.361, 0.709], [3.28, 6.763, 4.86], [7.395, 2.056, 13.329], [4.789, 0.837, 0.917], [11.634, 13.813, 7.367], [4.249, 9.075, 13.295], [5.1, 7.787, 7.72], [1.709, 9.195, 10.845], [7.052, 0.705, 5.657]], "S": [[5.326, 9.439, 9.219], [5.019, 7.202, 14.228], [12.897, 9.67, 4.068], [0.4, 11.883, 6.275], [7.067, 13.634, 7.387], [8.27, 9.082, 4.658], [3.014, 7.15, 2.676]], "Se": [[2.872, 13.989, 10.408], [11.002, 8.178, 6.959], [13.142, 0.98, 6.293], [12.558, 1.205, 12.095], [13.548, 13.375, 3.028], [13.606, 2.197, 13.926], [6.032, 10.59, 12.918], [2.689, 1.943, 0.97], [10.295, 4.269, 11.809], [7.201, 4.188, 9.453], [3.463, 6.179, 8.52], [9.857, 0.71, 8.278], [6.607, 10.753, 7.982], [9.465, 5.46, 4.856], [3.411, 4.128, 0.505], [10.517, 10.193, 12.274], [10.192, 12.261, 1.105], [1.025, 6.772, 5.603], [10.535, 6.69, 3.133], [6.848, 1.951, 10.06], [2.141, 10.83, 3.288], [0.734, 2.161, 9.091], [8.433, 1.638, 1.054], [2.262, 10.157, 14.114], [4.886, 0.846, 4.724], [9.043, 12.008, 11.93], [1.21, 4.674, 12.018], [11.096, 11.964, 5.969], [2.947, 1.973, 9.731], [7.939, 7.363, 11.493], [0.715, 0.4, 7.449], [12.773, 4.191, 3.901], [7.254, 6.667, 7.613], [1.47, 2.271, 4.52], [4.382, 4.661, 5.045], [13.659, 6.298, 8.855], [8.711, 1.485, 11.434], [4.347, 12.915, 1.39], [13.624, 6.035, 0.221], [8.726, 8.709, 0.682], [4.048, 1.591, 6.865], [12.401, 13.307, 12.748], [0.644, 3.96, 3.133], [6.66, 4.313, 13.369], [8.876, 14.193, 4.369], [3.635, 7.893, 11.334], [7.887, 12.463, 1.474], [3.462, 4.22, 12.533], [12.249, 6.105, 7.017], [10.482, 1.533, 4.65], [10.717, 9.456, 10.047], [7.595, 2.906, 6.336], [11.32, 6.382, 11.923], [6.701, 6.159, 2.95], [5.453, 9.912, 2.434], [4.98, 13.149, 10.026], [13.994, 8.131, 2.991], [1.51, 9.563, 8.515], [5.58, 0.584, 13.08], [4.438, 8.68, 5.651], [12.783, 8.102, 0.895], [14.187, 8.057, 11.704], [6.427, 2.073, 2.212], [12.06, 1.719, 1.285], [11.447, 3.857, 1.966], [1.938, 11.244, 12.044], [12.656, 12.561, 9.088], [0.732, 13.387, 1.272]]}}, "structure_relaxed_by_dft": {"cubic_cell_side_angstrom": 14.374, "positions_angstrom": {"As": [[1.25, 6.716, 13.201], [2.519, 13.147, 2.819], [2.522, 3.577, 6.282], [10.001, 2.494, 6.883], [10.234, 13.554, 13.532], [12.951, 10.813, 7.208], [4.913, 12.726, 7.603], [9.935, 7.264, 10.113]], "Ge": [[8.784, 7.418, 6.099], [8.405, 7.744, 2.86], [14.358, 11.292, 3.98], [8.074, 5.061, 11.694], [1.298, 7.417, 7.905], [5.088, 7.637, 2.079], [7.081, 10.351, 0.732], [3.175, 6.883, 4.88], [7.558, 2.065, 13.435], [4.887, 0.818, 0.921], [11.689, 13.699, 7.354], [4.308, 9.079, 13.337], [5.021, 7.842, 7.717], [1.815, 9.261, 10.86], [6.991, 0.826, 5.693]], "S": [[5.381, 9.485, 9.211], [5.054, 7.199, 14.287], [12.863, 9.586, 3.848], [0.399, 11.691, 6.14], [6.912, 13.745, 7.402], [8.175, 9.053, 4.689], [2.977, 7.227, 2.671]], "Se": [[2.746, 14.041, 10.585], [10.902, 8.267, 6.929], [13.116, 0.859, 6.173], [12.665, 1.111, 12.148], [13.675, 13.4, 3.019], [13.767, 2.067, 13.981], [6.08, 10.617, 12.961], [2.793, 1.936, 0.985], [10.397, 4.353, 11.759], [7.247, 4.223, 9.613], [3.348, 6.251, 8.506], [9.864, 0.518, 8.278], [6.484, 10.882, 7.92], [9.385, 5.407, 4.914], [3.473, 4.142, 0.525], [10.48, 10.215, 12.331], [10.275, 12.183, 1.175], [0.903, 7.005, 5.594], [10.468, 6.618, 3.187], [7.025, 1.941, 10.162], [2.152, 10.751, 3.177], [0.537, 2.037, 8.929], [8.512, 1.56, 1.167], [2.308, 10.131, 14.166], [4.829, 1.068, 4.755], [9.029, 12.067, 12.073], [1.382, 4.645, 11.948], [11.1, 11.838, 5.97], [2.65, 1.987, 9.861], [7.939, 7.395, 11.507], [0.754, 0.354, 7.227], [12.834, 4.304, 3.841], [7.079, 6.551, 7.55], [1.408, 2.343, 4.476], [4.228, 4.755, 5.049], [13.586, 6.602, 8.921], [8.904, 1.537, 11.542], [4.389, 12.9, 1.307], [13.674, 5.872, 0.064], [8.733, 8.656, 0.717], [3.956, 1.721, 6.922], [12.487, 13.218, 12.751], [0.7, 4.09, 3.09], [6.855, 4.338, 13.574], [8.836, 14.206, 4.498], [3.713, 7.914, 11.347], [7.989, 12.404, 1.558], [3.628, 4.257, 12.572], [12.176, 6.217, 7.076], [10.363, 1.589, 4.652], [10.692, 9.551, 10.08], [7.665, 2.933, 6.55], [11.369, 6.502, 11.891], [6.63, 6.133, 3.025], [5.485, 9.937, 2.455], [4.847, 13.292, 9.993], [13.966, 8.078, 2.718], [1.573, 9.736, 8.551], [5.718, 0.609, 13.115], [4.37, 8.783, 5.662], [12.613, 7.835, 0.717], [14.33, 8.051, 11.66], [6.48, 2.117, 2.214], [12.271, 1.664, 1.373], [11.506, 3.803, 1.942], [2.024, 11.271, 12.126], [12.788, 12.434, 9.024], [0.77, 13.344, 1.182]]}}, "run_times": ["melt and quench on a learned NEP in LAMMPS, and an anneal on PET-MAD-S 1.6, 6 runs (98 to 102 atoms): 680 to 751 s each on 4 vCPUs (Intel Xeon).", "r²SCAN+rVV10 relaxation in VASP, 6 runs (98 to 102 atoms): 417 to 1,526 s each on 16 vCPUs (AMD EPYC).", "r²SCAN response to a field in VASP, 3 runs (98 to 102 atoms): 2,212 to 2,568 s each on 16 vCPUs (AMD EPYC).", "r²SCAN+rVV10 force constants in VASP, 3 runs (98 to 102 atoms): 590 to 783 s each on 16 vCPUs (AMD EPYC, Intel Xeon).", "r²SCAN+rVV10 elastic constants in VASP, 6 runs (98 to 102 atoms): 839 to 1,521 s each on 16 vCPUs (AMD EPYC, Intel Xeon).", "HSE06 levels in VASP, 4 runs (98 to 102 atoms): 233 to 1,281 s each on 16 vCPUs (AMD EPYC, Intel Xeon).", "r²SCAN optical spectrum in VASP, 4 runs (98 to 102 atoms): 783 to 1,015 s each on 16 vCPUs (AMD EPYC, Intel Xeon).", "r²SCAN response to a field in VASP, with no result: 101 s on 16 vCPUs (Intel Xeon)."]}